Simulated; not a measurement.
{"formula": "SrZr5N7", "space_group": "Cmcm", "property": "Bader charges", "method": {"name": "r²SCAN, with Bader's analysis of the density", "program": "our DFT code", "known_error": "In our tests on over 100 crystals, our DFT code's and VASP's mean charges of an element differed by 0.01 e in the median, and by about 0.3 e at most, in perchlorates, where our DFT code's match a calculation with all the electrons."}, "notes": ["Sites are numbered by element in the order of the structure's list, and are given only where an element's atoms differ by 0.05 e or more.", "A Bader charge is not an oxidation state: in a salt it's usually smaller, and in an alloy it also counts how the atoms share the space.", "Our own script averages the atoms' charges, and gives any maximum of the density on a bond between two like atoms of a non-metal or metalloid to those atoms.", "Electrons between the atoms, as in an electride, count as an atom's unless the density has a maximum there."], "values": {"mean_charges_e": {"Sr": 1.48, "Zr": 2.24, "N": -1.81}, "charges_of_unlike_sites_e": {"N1": -1.7, "N2": -1.87, "N3": -1.75, "N4": -1.88}, "mean_basin_volumes_Å3": {"Sr": 15.7, "Zr": 11.2, "N": 14.4}}, "structure": {"cell": {"a": 3.229, "b": 10.808, "c": 19.725}, "sites": [["Sr", "4c", 0, 0.2183, 0.25], ["Zr", "4a", 0, 0, 0], ["Zr", "8f", 0, 0.2615, 0.5767], ["Zr", "8f", 0, 0.4725, 0.1548], ["N", "4c", 0, 0.5403, 0.25], ["N", "8f", 0, 0.0948, 0.102], ["N", "8f", 0, 0.1615, 0.6642], ["N", "8f", 0, 0.3644, 0.0328]], "relaxed_in": "r²SCAN", "starting_structure": "a calculated one from the Alexandria database"}, "ground_state": {"method": "r²SCAN", "program": "our DFT code", "energy_above_hull_meV_per_atom": 0, "magnetic_order": "none"}, "run_times": {"this_property": ["Our DFT code, r²SCAN single point with Bader charges (26 atoms, 300 k-points): 24 s on 16 vCPUs (AMD EPYC)."]}}